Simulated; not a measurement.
{"material": "amorphous SiO₂/largely crystalline HfO₂ with an oxide layer of 75% Be and 25% Ga", "family": "dipole layers between amorphous silica and largely crystalline hafnia", "design": {"dopant": "Ga", "codopant": "Be", "share": 75}, "added_cations_1e14_per_cm2": {"Be": 5.44, "Ga": 1.81}, "method": "Learned potentials made this structure. NEP89 quenched the two films, and PET-MAD relaxed them, and then, with every mass set to 25 u, melted the middle of the stack at 5000 K, held it at 3200 K for 4.5 ps, cooled it to 1400 K in 9 ps and then to 100 K, and relaxed it. r²SCAN at 500 eV (PAW, Γ point, dipole correction) then relaxed it for up to 12 steps, towards 0.12 eV/Å. Atoms tagged 0 stayed where the potentials put them, and those tagged 2 moved as one body. The undoped stacks' and crystalline oxides' values were calculated beforehand in the DFT code, with the same PAW files. A threshold shift is the vacuum step of a blank, which is the same stack with a layer of HfO₂, less this stack's.", "check_against_measurements": "This method missed its check: for six elements, differences between mean shifts were 0.32 V off, where 0.25 was allowed and predicting no change gives 0.44. That supports a large change's direction, and not its size. The other quantities are unchecked. No measured shift was compared for Be. No measured shift was compared for Ga.", "limits": "There is no silicon channel, gate metal or fixed charge, and the layer was put at the interface by hand. The potentials have no explicit long-range electrostatics. PET-MAD's energies favour large dipoles more than r²SCAN's do, so it probably exaggerates differences between layers. The slab's free faces can set its gap. The melt's height is fixed by an assumed volume for each oxide, which the added thickness mostly repeats.", "note": "This is one small glass. Its step scatters from glass to glass by 0.6 to 1.2 V, depending on the layer, so only the mean of many is a prediction. A state's shares are as the DFT code divides it among the atoms, and another division would give other shares.", "zero_of_the_shifts": "The blank only adds HfO₂ to HfO₂, which should shift nothing, yet its vacuum step lies 0.26 ± 0.05 V from that of the stack with no layer, for an unknown cause. So the zero of these shifts is unsure by about that much, and those from the blank were mostly more negative than the measured ones.", "threshold_shift_of_all_cells_V": {"mean": 0.144, "standard_error": 0.078, "cells": 127, "mean_from_the_stack_with_no_layer": 0.412}, "r2SCAN": {"vacuum_step_hafnia_less_silica_eV": -1.387, "slab_gap_eV": 3.699, "highest_filled_state_shares": {"O": 0.91, "Si": 0.01, "Hf": 0.0, "Be": 0.08, "Ga": 0.0}, "lowest_empty_state_shares": {"O": 0.42, "Si": 0.0, "Hf": 0.54, "Be": 0.0, "Ga": 0.04}, "threshold_shift_V": -0.183, "largest_force_left_eV_per_angstrom": 0.072, "dopants": {"Be": {"effective_coordination_number": 3.07, "oxygen_bond_angstrom": 1.565, "share_of_its_oxygens_on_Si": 0.57, "share_of_its_oxygens_on_Hf": 0.57}, "Ga": {"effective_coordination_number": 4.66, "oxygen_bond_angstrom": 1.919, "share_of_its_oxygens_on_Si": 0.0, "share_of_its_oxygens_on_Hf": 1.0}}, "Si_O_Si_bridges": 42, "oxygens_on_one_Si": 12, "O_O_bonds": 0}, "structure_from_the_learned_potentials": {"cell_angstrom": [10.5, 10.5, 28.0], "elements": "O Si Si O O Si Si O O Si O O O O O O Si Si O O O O O Si O O O O O Si O O Si Si Si O O O O O Si O Si O O Si O Si O O O O O O Si Si Si O Si O Si O O O O O Si Si Si O O O O O O O Hf O O Hf Hf O Hf O Hf O O Hf O O O Hf O O Hf O Hf O O Hf O O O O Hf O O O Hf Hf O O O Hf O Hf O Hf O O O Hf O Hf O Hf O O O Hf O O Hf O O Hf O Hf O O O Hf O O O Be O Ga Be Be Be O Be O O Be Ga O O O O", "tags": "01110110100100100000110011110000010110001101001101000110001101001101100012212112121121211212222111121122221221122221211121122112121112212211212211111111111111111", "positions_angstrom": [[3.617, 1.126, 7.483], [2.535, 10.322, 13.691], [7.262, 2.034, 11.284], [8.446, 1.233, 10.468], [2.63, 7.328, 5.656], [5.71, 6.584, 12.787], [1.319, 9.784, 10.862], [6.095, 4.151, 5.893], [8.203, 6.986, 15.001], [1.507, 3.139, 6.279], [9.418, 0.23, 6.11], [2.13, 5.569, 13.056], [2.141, 4.634, 6.04], [0.182, 6.115, 6.102], [6.217, 2.718, 10.221], [10.441, 2.784, 5.947], [6.279, 2.517, 6.084], [1.749, 6.162, 6.432], [7.219, 9.412, 6.962], [8.988, 1.961, 8.033], [1.882, 8.494, 10.02], [8.24, 8.766, 13.017], [2.459, 2.173, 5.382], [8.832, 9.543, 7.063], [9.204, 4.852, 13.644], [5.098, 7.272, 11.437], [6.907, 6.376, 9.932], [3.283, 3.92, 14.934], [9.32, 8.074, 6.667], [2.61, 7.685, 8.752], [4.846, 8.746, 6.423], [6.202, 2.205, 7.682], [6.778, 5.261, 6.884], [7.439, 8.268, 14.346], [9.443, 6.507, 7.038], [0.558, 0.584, 9.922], [7.871, 3.243, 12.177], [1.699, 2.822, 7.874], [9.465, 6.393, 8.67], [7.808, 2.2, 5.632], [9.497, 8.284, 12.139], [4.741, 5.432, 13.317], [3.26, 8.761, 6.2], [8.935, 7.797, 10.725], [5.09, 1.649, 5.367], [9.194, 1.832, 6.408], [2.773, 1.841, 10.013], [3.323, 5.278, 14.072], [9.324, 9.931, 8.561], [9.032, 5.186, 10.931], [3.969, 6.852, 9.066], [2.619, 8.9, 7.677], [6.53, 4.688, 8.384], [3.309, 6.467, 15.23], [8.297, 4.764, 12.31], [3.077, 2.262, 8.51], [6.088, 8.315, 7.329], [6.265, 6.781, 6.839], [8.536, 6.42, 10.002], [2.438, 10.226, 11.987], [3.602, 1.123, 5.852], [7.12, 5.847, 12.539], [8.343, 5.433, 6.539], [1.749, 6.509, 8.04], [6.742, 1.136, 12.549], [0.013, 9.477, 11.786], [5.746, 3.326, 8.761], [9.472, 0.878, 9.263], [5.449, 7.141, 9.866], [5.972, 8.356, 8.962], [3.092, 10.142, 5.349], [4.138, 3.494, 8.61], [6.624, 7.97, 17.055], [0.217, 7.961, 20.627], [0.266, 9.712, 22.582], [9.303, 6.186, 18.836], [1.632, 9.71, 21.107], [3.85, 8.278, 16.804], [6.543, 2.728, 19.036], [6.88, 2.704, 21.126], [10.466, 7.987, 18.582], [5.469, 0.958, 20.637], [10.168, 4.013, 15.267], [7.389, 9.698, 15.17], [9.472, 4.454, 22.218], [1.37, 4.45, 16.93], [8.324, 9.708, 22.647], [0.048, 4.373, 18.528], [4.28, 2.602, 17.629], [7.992, 4.453, 20.839], [3.316, 1.072, 14.465], [6.88, 6.204, 21.125], [3.067, 9.708, 22.641], [8.326, 6.208, 22.647], [1.631, 2.709, 21.104], [6.862, 1.094, 16.976], [5.227, 8.027, 18.408], [6.72, 4.465, 17.094], [1.373, 8.008, 17.095], [6.884, 9.706, 21.121], [1.378, 9.661, 19.025], [4.175, 9.93, 18.566], [5.51, 2.704, 22.598], [5.465, 4.453, 20.639], [1.63, 6.21, 21.107], [2.746, 7.961, 20.823], [0.376, 5.946, 15.005], [7.995, 7.956, 20.834], [9.47, 7.956, 22.217], [5.322, 4.399, 18.484], [6.521, 6.225, 18.962], [5.466, 7.949, 20.638], [8.325, 2.703, 22.651], [9.473, 0.957, 22.216], [5.511, 6.202, 22.598], [7.609, 1.139, 14.369], [0.215, 4.459, 20.626], [5.423, 1.034, 18.493], [9.327, 2.611, 18.249], [9.386, 9.849, 18.831], [0.268, 2.71, 22.583], [2.749, 2.279, 15.922], [9.396, 1.01, 13.858], [4.214, 4.458, 22.219], [5.51, 9.706, 22.588], [2.348, 6.244, 17.076], [1.357, 6.176, 18.946], [2.749, 0.958, 20.821], [9.104, 8.007, 17.107], [4.214, 7.957, 22.219], [4.072, 5.986, 18.129], [3.16, 8.955, 14.218], [0.217, 0.954, 18.38], [2.745, 4.462, 20.823], [0.266, 6.208, 22.584], [8.058, 9.739, 17.303], [0.22, 0.964, 20.625], [4.215, 0.956, 22.218], [1.958, 0.709, 17.077], [1.241, 2.699, 19.016], [7.997, 0.956, 20.831], [7.932, 6.307, 17.347], [3.068, 2.709, 22.634], [3.068, 6.211, 22.639], [5.943, 7.762, 13.903], [1.51, 1.832, 10.841], [9.258, 4.753, 16.834], [7.783, 2.837, 17.207], [0.207, 0.97, 13.015], [3.652, 8.015, 15.253], [0.004, 0.815, 15.206], [0.79, 1.977, 12.111], [0.956, 6.297, 13.584], [0.753, 2.334, 15.399], [9.707, 0.399, 16.546], [9.49, 6.412, 14.291], [2.596, 9.534, 17.564], [6.647, 9.734, 18.918], [0.981, 0.048, 14.131], [10.249, 7.154, 13.021], [8.252, 2.799, 15.371]]}, "structure_after_r2SCAN": {"cell_angstrom": [10.5, 10.5, 28.0], "elements": "O Si Si O O Si Si O O Si O O O O O O Si Si O O O O O Si O O O O O Si O O Si Si Si O O O O O Si O Si O O Si O Si O O O O O O Si Si Si O Si O Si O O O O O Si Si Si O O O O O O O Hf O O Hf Hf O Hf O Hf O O Hf O O O Hf O O Hf O Hf O O Hf O O O O Hf O O O Hf Hf O O O Hf O Hf O Hf O O O Hf O Hf O Hf O O O Hf O O Hf O O Hf O Hf O O O Hf O O O Be O Ga Be Be Be O Be O O Be Ga O O O O", "tags": "01110110100100100000110011110000010110001101001101000110001101001101100012212112121121211212222111121122221221122221211121122112121112212211212211111111111111111", "positions_angstrom": [[3.617, 1.126, 7.483], [2.345, 10.358, 13.57], [7.231, 2.027, 11.249], [8.425, 1.23, 10.45], [2.63, 7.328, 5.656], [5.58, 6.519, 12.721], [1.219, 9.809, 10.756], [6.095, 4.151, 5.893], [8.055, 7.062, 14.84], [1.507, 3.139, 6.279], [9.418, 0.23, 6.11], [1.969, 5.732, 12.81], [2.141, 4.634, 6.04], [0.182, 6.115, 6.102], [6.206, 2.754, 10.215], [10.441, 2.784, 5.947], [6.279, 2.517, 6.084], [1.749, 6.162, 6.432], [7.219, 9.412, 6.962], [8.988, 1.961, 8.033], [1.831, 8.498, 9.988], [8.04, 8.819, 12.844], [2.459, 2.173, 5.382], [8.832, 9.543, 7.063], [9.165, 4.982, 13.534], [5.031, 7.268, 11.391], [6.861, 6.355, 9.912], [2.888, 3.951, 14.667], [9.32, 8.074, 6.667], [2.61, 7.685, 8.752], [4.846, 8.746, 6.423], [6.202, 2.205, 7.682], [6.778, 5.261, 6.884], [7.254, 8.316, 14.179], [9.443, 6.507, 7.038], [0.549, 0.622, 9.841], [7.864, 3.207, 12.178], [1.699, 2.822, 7.874], [9.465, 6.393, 8.67], [7.808, 2.2, 5.632], [9.359, 8.371, 12.037], [4.576, 5.368, 13.188], [3.26, 8.761, 6.2], [8.851, 7.794, 10.649], [5.09, 1.649, 5.367], [9.194, 1.832, 6.408], [2.788, 1.841, 10.012], [3.103, 5.317, 13.849], [9.324, 9.931, 8.561], [8.95, 5.159, 10.877], [3.969, 6.852, 9.066], [2.619, 8.9, 7.677], [6.53, 4.688, 8.384], [3.127, 6.48, 15.035], [8.214, 4.754, 12.252], [3.077, 2.262, 8.51], [6.088, 8.315, 7.329], [6.265, 6.781, 6.839], [8.486, 6.402, 9.958], [2.294, 10.328, 11.876], [3.602, 1.123, 5.852], [6.981, 5.763, 12.492], [8.343, 5.433, 6.539], [1.749, 6.509, 8.04], [6.595, 1.138, 12.45], [-0.123, 9.538, 11.633], [5.746, 3.326, 8.761], [9.457, 0.889, 9.247], [5.43, 7.14, 9.844], [5.972, 8.356, 8.962], [3.092, 10.142, 5.349], [4.138, 3.494, 8.61], [6.227, 8.052, 16.824], [-0.234, 8.068, 20.388], [-0.186, 9.82, 22.343], [8.862, 6.296, 18.66], [1.18, 9.818, 20.868], [3.437, 8.329, 16.605], [6.124, 2.824, 18.799], [6.429, 2.811, 20.887], [10.078, 8.086, 18.351], [5.018, 1.066, 20.398], [9.975, 4.086, 15.159], [7.158, 9.741, 14.986], [9.021, 4.562, 21.979], [1.018, 4.445, 16.733], [7.873, 9.815, 22.408], [-0.345, 4.481, 18.319], [3.902, 2.684, 17.366], [7.54, 4.561, 20.6], [3.125, 1.081, 14.374], [6.429, 6.312, 20.886], [2.616, 9.816, 22.403], [7.875, 6.315, 22.408], [1.18, 2.817, 20.866], [6.505, 1.204, 16.71], [4.818, 8.092, 18.157], [6.366, 4.558, 16.858], [0.964, 8.124, 16.84], [6.432, 9.813, 20.882], [0.975, 9.753, 18.792], [3.781, 10.034, 18.296], [5.059, 2.811, 22.359], [5.014, 4.561, 20.4], [1.179, 6.318, 20.868], [2.295, 8.068, 20.584], [0.326, 6.073, 14.918], [7.544, 8.063, 20.595], [9.019, 8.064, 21.978], [4.92, 4.518, 18.236], [6.081, 6.313, 18.721], [5.015, 8.057, 20.4], [7.874, 2.811, 22.412], [9.021, 1.065, 21.977], [5.06, 6.31, 22.359], [7.447, 1.204, 14.259], [-0.236, 4.566, 20.387], [5.034, 1.123, 18.25], [8.937, 2.734, 18.009], [8.991, 9.974, 18.617], [-0.184, 2.817, 22.344], [2.446, 2.339, 15.74], [9.209, 1.046, 13.663], [3.762, 4.565, 21.981], [5.059, 9.814, 22.35], [1.888, 6.332, 16.735], [0.928, 6.28, 18.66], [2.298, 1.066, 20.582], [8.703, 8.118, 16.932], [3.762, 8.064, 21.981], [3.635, 6.03, 17.838], [2.944, 8.957, 14.017], [-0.179, 1.06, 18.146], [2.294, 4.57, 20.584], [-0.185, 6.315, 22.345], [7.665, 9.836, 17.112], [-0.232, 1.071, 20.386], [3.764, 1.064, 21.979], [1.569, 0.797, 16.875], [0.83, 2.798, 18.796], [7.546, 1.064, 20.592], [7.564, 6.395, 17.138], [2.617, 2.816, 22.395], [2.617, 6.318, 22.4], [5.777, 7.718, 13.816], [1.544, 1.862, 10.858], [8.955, 4.93, 16.615], [7.406, 2.944, 16.962], [0.068, 1.1, 12.901], [3.413, 8.03, 15.066], [-0.264, 0.856, 15.027], [0.699, 2.098, 12.028], [0.84, 6.442, 13.447], [0.451, 2.361, 15.201], [9.327, 0.496, 16.315], [9.398, 6.542, 14.219], [2.194, 9.616, 17.329], [6.235, 9.848, 18.68], [0.788, 0.09, 13.996], [10.125, 7.313, 12.987], [8.05, 2.915, 15.186]]}, "run_times": ["melt and quench of 2 cells with the learned potential PET-MAD, 64 runs (161 atoms): 1,880 to 5,848 s each on 4 vCPUs (AMD EPYC, Intel Xeon).", "r²SCAN relaxation, 127 runs (161 atoms): 128 to 845 s each on 16 vCPUs (AMD EPYC, Intel Xeon).", "HSE06 single point, 4 runs (161 atoms): 317 to 617 s each on 16 vCPUs (AMD EPYC)."]}